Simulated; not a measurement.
{"formula": "HfZrO4", "space_group": "Cmmm", "property": "quasiparticle band gap", "method": {"name": "G₀W₀ from r²SCAN, without phonons or spin–orbit coupling, but for the values that name the coupling", "program": "dft", "known_error": "In our tests on 47 oxides of early transition metals, G₀W₀ from r²SCAN was nearly always too wide: by 0.3 eV on average against ten band gaps, and by 1.2 against 37 edges of absorption. With Ti, V or Cr that is probably partly because our basis is incomplete."}, "notes": ["For the gap with spin–orbit coupling, each band edge is moved as the coupling moves it in r²SCAN.", "Excitons absorb light below this gap: by some tens of meV in a covalent semiconductor, by up to several tenths of an eV in an oxide, and by 1 to 4 eV where molecular ions or separate groups, such as NO₂⁻ or VO₄³⁻, hold them.", "The DFT code gives the quasiparticle levels, and our own scripts extrapolate them in plane waves and k-points and interpolate them onto a denser mesh of k-points."], "caution": "Some of these results are doubtful; see the notes after them.", "structure": {"cell": {"a": 6.856, "b": 6.871, "c": 3.239}, "sites": [["Hf", "2a", 0, 0, 0], ["Zr", "2c", 0.5, 0, 0.5], ["O", "4g", 0.3043, 0, 0], ["O", "4j", 0, 0.1935, 0.5]], "relaxed_in": "r²SCAN", "starting_structure": "a calculated one from the Materials Project"}, "values": {"band_gap_eV": 5.84, "gap_type": "direct, or nearly so", "valence_top_at": "Γ", "conduction_bottom_at": "Γ", "least_direct_gap_eV": 5.84, "numerical_error_eV": 0.09, "quasiparticle_weight_at_valence_top": 0.77, "quasiparticle_weight_at_conduction_bottom": 0.81, "gap_between_the_same_states_in_r²SCAN_eV": 4.2, "gap_between_the_same_states_with_bare_exchange_eV": 14.8, "band_gap_with_spin_orbit_eV": 5.84, "least_direct_gap_with_spin_orbit_eV": 5.84}, "ground_state": {"method": "r²SCAN", "program": "dft", "energy_above_hull_meV_per_atom": 52, "band_gap_eV": 4.2, "band_gap_with_spin_orbit_eV": 4.2, "magnetic_order": "none"}, "notes_on_the_results": {"notes": ["Other k-points, in another valley or along a flat band, lie so near an edge in energy that whether the gap is direct is too close to tell.", "On 64 k-points, with the screening and the empty bands cut off at 100 eV, G₀W₀'s gap is an unconverged 5.45 eV. Extrapolating the mesh, from 32 and 64 points, changes that by +0.02 eV. Extrapolating the basis, by runs with harder PAW files and cutoffs of up to 260 eV on a coarser mesh, and by a remainder that is fitted to higher cutoffs in small cells, changes it by +0.36 eV. The numerical error is about ±0.09 eV, mostly from the basis.", "Spin–orbit coupling changes r²SCAN's gap by under 0.02 eV.", "The remaining notes are on the crystal's structure and ground state.", "Another structure of this formula, one from the Materials Project in space group I4_1md, lies 15 meV per atom below the crystal."]}, "run_times": {"this_property": ["G₀W₀@r²SCAN quasiparticle energies with their ground state, 6 runs (6 atoms): from 22 s (16 k-points, 204 bands, 100 eV screening cutoff) to 7.0 min (16 k-points, 757 bands, 260 eV screening cutoff) on 4 vCPUs, summing to 15 min.", "r²SCAN single point with band energies (6 atoms, 128 k-points, bands at 17 k-points): 3 s on 4 vCPUs (AMD EPYC).", "r²SCAN+SOC single point with band energies (6 atoms, 128 k-points, with a search for the band edges): 22 s on 16 vCPUs (AMD EPYC).", "Together these used 65 vCPU-minutes."]}}